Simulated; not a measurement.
{"formula": "SrTaRh2", "space_group": "P4/mmm", "property": "Bader charges", "method": {"name": "r²SCAN, with Bader's analysis of the density", "program": "our DFT code", "known_error": "In our tests on over 100 crystals, our DFT code's and VASP's mean charges of an element differed by 0.01 e in the median, and by about 0.3 e at most, in perchlorates, where our DFT code's match a calculation with all the electrons."}, "notes": ["A Bader charge is not an oxidation state: in a salt it's usually smaller, and in an alloy it also counts how the atoms share the space.", "Our own script averages the atoms' charges, and gives any maximum of the density on a bond between two like atoms of a non-metal or metalloid to those atoms.", "Electrons between the atoms, as in an electride, count as an atom's unless the density has a maximum there.", "The values leave out spin–orbit coupling."], "values": {"mean_charges_e": {"Sr": 1.2, "Ta": 1.46, "Rh": -1.33}, "mean_basin_volumes_Å3": {"Sr": 18.1, "Ta": 13.4, "Rh": 23.2}}, "structure": {"cell": {"a": 3.196, "c": 7.633}, "sites": [["Sr", "1a", 0, 0, 0], ["Ta", "1b", 0, 0, 0.5], ["Rh", "2h", 0.5, 0.5, 0.312]], "relaxed_in": "r²SCAN", "starting_structure": "a calculated one from the Alexandria database"}, "ground_state": {"method": "r²SCAN", "program": "our DFT code", "energy_above_hull_meV_per_atom": 97, "magnetic_order": "none"}, "run_times": {"this_property": ["Our DFT code, r²SCAN single point with Bader charges (4 atoms, 2,700 k-points): 21 s on 4 vCPUs (Intel Xeon)."]}}